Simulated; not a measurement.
{"material": "amorphous SiO₂/largely crystalline HfO₂ with an oxide layer of Tl", "family": "dipole layers between amorphous silica and largely crystalline hafnia", "design": {"dopant": "Tl", "codopant": null, "share": 50}, "added_cations_1e14_per_cm2": {"Tl": 7.26}, "method": "Learned potentials made this structure. NEP89 quenched the two films, and PET-MAD relaxed them, and then, with every mass set to 25 u, melted the middle of the stack at 5000 K, held it at 3200 K for 4.5 ps, cooled it to 1400 K in 9 ps and then to 100 K, and relaxed it. r²SCAN at 500 eV (PAW, Γ point, dipole correction) then relaxed it for up to 12 steps, towards 0.12 eV/Å. Atoms tagged 0 stayed where the potentials put them, and those tagged 2 moved as one body. The undoped stacks' and crystalline oxides' values were calculated beforehand in the DFT code, with the same PAW files. A threshold shift is the vacuum step of a blank, which is the same stack with a layer of HfO₂, less this stack's.", "check_against_measurements": "This method missed its check: for six elements, differences between mean shifts were 0.32 V off, where 0.25 was allowed and predicting no change gives 0.44. That supports a large change's direction, and not its size. The other quantities are unchecked. No measured shift was compared for Tl.", "limits": "There is no silicon channel, gate metal or fixed charge, and the layer was put at the interface by hand. The potentials have no explicit long-range electrostatics. PET-MAD's energies favour large dipoles more than r²SCAN's do, so it probably exaggerates differences between layers. The slab's free faces can set its gap. The melt's height is fixed by an assumed volume for each oxide, which the added thickness mostly repeats.", "note": "This is one small glass. Its step scatters from glass to glass by 0.6 to 1.2 V, depending on the layer, so only the mean of many is a prediction. A state's shares are as the DFT code divides it among the atoms, and another division would give other shares.", "zero_of_the_shifts": "The blank only adds HfO₂ to HfO₂, which should shift nothing, yet its vacuum step lies 0.26 ± 0.05 V from that of the stack with no layer, for an unknown cause. So the zero of these shifts is unsure by about that much, and those from the blank were mostly more negative than the measured ones.", "threshold_shift_of_all_cells_V": {"mean": -1.111, "standard_error": 0.082, "cells": 122, "mean_from_the_stack_with_no_layer": -0.859}, "r2SCAN": {"vacuum_step_hafnia_less_silica_eV": -0.174, "slab_gap_eV": 3.103, "highest_filled_state_shares": {"O": 0.57, "Si": 0.02, "Hf": 0.03, "Tl": 0.39}, "lowest_empty_state_shares": {"O": 0.24, "Si": 0.01, "Hf": 0.05, "Tl": 0.7}, "threshold_shift_V": -1.249, "largest_force_left_eV_per_angstrom": 0.068, "dopants": {"Tl": {"effective_coordination_number": 3.55, "oxygen_bond_angstrom": 2.644, "share_of_its_oxygens_on_Si": 0.62, "share_of_its_oxygens_on_Hf": 0.48}}, "Si_O_Si_bridges": 44, "oxygens_on_one_Si": 8, "O_O_bonds": 0}, "structure_from_the_learned_potentials": {"cell_angstrom": [10.5, 10.5, 29.0], "elements": "O O Si O O O O O O Si Si O Si Si Si O O O Si O O O Si O O O Si Si O O Si O O O Si O Si O O Si O O O O O Si O Si O Si Si O O Si Si Si O O O O O Si O O O O Si Si O O O O Hf Hf O Hf O O Hf O Hf O O Hf Hf O Hf O Hf O O O O O O Hf O O O O O Hf O Hf O O Hf Hf O O Hf O O O O O O O O O Hf O O O O Hf O O Hf Hf Hf O O Hf O Hf Hf O O O O O Hf O Tl Tl O O Tl O Tl Tl Tl O Tl Tl", "tags": "100001000111110101000100000111101001000111011101100111001001000100101010111212121111222121222211111122111121212122212122121122121111222222221122111111111111", "positions_angstrom": [[5.316, 4.479, 10.104], [2.27, 1.735, 8.329], [4.449, 5.534, 6.132], [8.019, 7.15, 5.139], [8.524, 3.012, 6.363], [0.078, 4.961, 10.471], [5.318, 6.712, 5.391], [0.569, 9.319, 8.579], [6.514, 10.289, 7.629], [3.179, 10.301, 10.352], [8.567, 5.805, 16.424], [5.946, 8.324, 9.644], [1.923, 2.376, 9.749], [1.719, 8.875, 12.826], [6.81, 8.898, 8.447], [8.37, 2.217, 13.364], [5.598, 1.404, 5.766], [8.335, 9.078, 9.088], [6.651, 0.181, 6.031], [6.735, 7.722, 7.337], [9.37, 0.597, 7.783], [5.06, 0.538, 13.417], [8.494, 4.187, 7.476], [1.124, 5.967, 8.254], [9.398, 8.479, 6.83], [2.342, 7.92, 7.108], [1.857, 1.486, 6.741], [9.811, 3.551, 10.103], [2.716, 1.353, 10.691], [7.044, 6.408, 16.55], [7.512, 2.694, 12.135], [7.057, 4.287, 8.176], [0.115, 8.737, 12.914], [2.818, 5.676, 6.038], [5.484, 4.293, 8.521], [2.338, 3.944, 9.659], [4.62, 2.615, 6.264], [8.17, 0.663, 5.594], [8.886, 5.684, 7.06], [5.9, 7.982, 11.214], [2.298, 7.294, 12.991], [6.441, 3.929, 12.423], [1.88, 10.378, 6.509], [4.338, 7.841, 11.561], [2.3, 9.783, 14.019], [1.489, 5.337, 9.706], [4.791, 5.529, 7.727], [3.272, 6.677, 11.868], [4.721, 10.396, 10.788], [1.972, 9.331, 7.743], [1.638, 6.504, 6.788], [8.475, 3.321, 10.938], [0.387, 2.344, 10.308], [5.646, 5.051, 11.584], [9.27, 1.555, 6.459], [6.573, 7.714, 5.717], [6.498, 6.474, 11.516], [0.367, 1.914, 6.182], [4.869, 4.063, 5.532], [6.567, 9.213, 12.056], [4.868, 2.918, 7.866], [9.285, 6.987, 6.178], [3.149, 9.836, 8.735], [6.725, 1.399, 11.498], [9.59, 3.572, 8.504], [6.321, 9.27, 5.244], [5.738, 0.2, 12.031], [9.541, 9.507, 8.086], [2.194, 9.42, 11.313], [3.066, 2.214, 5.944], [2.365, 6.366, 10.562], [0.346, 6.641, 5.786], [4.947, 4.249, 19.67], [8.464, 4.247, 19.715], [10.201, 0.43, 20.202], [3.177, 0.69, 22.324], [6.567, 8.464, 19.935], [8.427, 9.781, 21.845], [4.852, 9.596, 19.714], [6.676, 7.376, 23.858], [10.148, 1.652, 18.608], [4.96, 0.439, 18.188], [8.385, 7.871, 18.38], [6.697, 1.664, 18.656], [10.177, 5.937, 22.335], [3.173, 4.563, 23.809], [8.43, 3.272, 23.431], [8.871, 5.301, 17.998], [4.928, 8.524, 23.429], [4.793, 8.155, 18.128], [1.428, 7.053, 22.043], [4.926, 1.808, 22.038], [4.927, 7.055, 22.04], [3.175, 9.813, 23.792], [1.519, 8.146, 18.09], [8.41, 9.42, 19.73], [1.376, 0.424, 18.167], [1.523, 5.637, 18.222], [10.157, 3.111, 20.047], [10.248, 8.439, 19.9], [10.175, 7.375, 23.858], [3.177, 5.936, 22.335], [3.164, 0.421, 20.139], [1.416, 4.25, 19.704], [6.707, 3.138, 20.074], [3.165, 2.043, 16.272], [6.676, 5.94, 22.332], [3.183, 1.702, 18.162], [10.181, 2.123, 23.852], [9.828, 6.849, 16.329], [8.427, 8.527, 23.43], [4.778, 5.644, 18.192], [8.432, 4.532, 21.852], [1.431, 1.807, 22.033], [1.422, 9.779, 21.845], [10.18, 5.682, 20.149], [6.679, 9.819, 23.801], [3.171, 5.654, 20.232], [4.932, 9.78, 21.846], [10.182, 4.565, 23.809], [10.283, 6.957, 18.441], [3.177, 2.12, 23.858], [6.744, 5.675, 20.002], [4.192, 5.384, 12.285], [4.923, 4.529, 21.852], [4.926, 3.272, 23.433], [8.415, 0.3, 18.251], [6.678, 4.566, 23.803], [3.148, 6.947, 18.658], [6.481, 7.018, 18.436], [1.464, 9.583, 19.699], [3.195, 3.171, 19.678], [8.426, 7.056, 22.041], [10.179, 0.688, 22.325], [6.677, 2.126, 23.854], [1.427, 8.523, 23.43], [6.677, 0.69, 22.326], [3.18, 7.373, 23.861], [10.176, 9.817, 23.8], [8.428, 1.807, 22.038], [3.154, 8.384, 20.061], [1.217, 2.931, 18.095], [1.43, 3.272, 23.431], [1.427, 4.528, 21.85], [2.91, 1.738, 13.718], [5.558, 4.246, 15.774], [6.646, 0.43, 20.226], [5.191, 2.948, 18.065], [9.438, 10.456, 11.643], [8.577, 4.678, 15.292], [1.806, 4.092, 15.947], [0.324, 9.469, 15.717], [4.514, 9.528, 15.309], [8.394, 2.775, 18.194], [9.686, 6.382, 13.226], [9.429, 2.536, 15.33]]}, "structure_after_r2SCAN": {"cell_angstrom": [10.5, 10.5, 29.0], "elements": "O O Si O O O O O O Si Si O Si Si Si O O O Si O O O Si O O O Si Si O O Si O O O Si O Si O O Si O O O O O Si O Si O Si Si O O Si Si Si O O O O O Si O O O O Si Si O O O O Hf Hf O Hf O O Hf O Hf O O Hf Hf O Hf O Hf O O O O O O Hf O O O O O Hf O Hf O O Hf Hf O O Hf O O O O O O O O O Hf O O O O Hf O O Hf Hf Hf O O Hf O Hf Hf O O O O O Hf O Tl Tl O O Tl O Tl Tl Tl O Tl Tl", "tags": "100001000111110101000100000111101001000111011101100111001001000100101010111212121111222121222211111122111121212122212122121122121111222222221122111111111111", "positions_angstrom": [[5.308, 4.471, 10.098], [2.27, 1.735, 8.329], [4.449, 5.534, 6.132], [8.019, 7.15, 5.139], [8.524, 3.012, 6.363], [0.109, 4.979, 10.462], [5.318, 6.712, 5.391], [0.569, 9.319, 8.579], [6.514, 10.289, 7.629], [3.218, 10.32, 10.338], [8.568, 5.91, 16.275], [5.941, 8.309, 9.628], [1.945, 2.391, 9.749], [1.814, 8.927, 12.835], [6.81, 8.898, 8.447], [8.381, 2.182, 13.319], [5.598, 1.404, 5.766], [8.335, 9.074, 9.08], [6.651, 0.181, 6.031], [6.735, 7.722, 7.337], [9.37, 0.597, 7.783], [5.161, 0.612, 13.342], [8.494, 4.187, 7.476], [1.124, 5.967, 8.254], [9.398, 8.479, 6.83], [2.342, 7.92, 7.108], [1.857, 1.486, 6.741], [9.836, 3.575, 10.102], [2.755, 1.369, 10.673], [7.086, 6.604, 16.355], [7.535, 2.694, 12.094], [7.057, 4.287, 8.176], [0.215, 8.828, 12.963], [2.818, 5.676, 6.038], [5.484, 4.293, 8.521], [2.364, 3.956, 9.637], [4.62, 2.615, 6.264], [8.17, 0.663, 5.594], [8.886, 5.684, 7.06], [5.934, 7.976, 11.204], [2.343, 7.319, 12.987], [6.446, 3.906, 12.393], [1.88, 10.378, 6.509], [4.377, 7.856, 11.572], [2.464, 9.816, 13.994], [1.517, 5.349, 9.708], [4.791, 5.529, 7.727], [3.309, 6.692, 11.864], [4.767, 10.414, 10.734], [1.972, 9.331, 7.743], [1.638, 6.504, 6.788], [8.501, 3.365, 10.933], [0.412, 2.366, 10.308], [5.662, 5.046, 11.573], [9.27, 1.555, 6.459], [6.573, 7.714, 5.717], [6.519, 6.462, 11.486], [0.367, 1.914, 6.182], [4.869, 4.063, 5.532], [6.612, 9.226, 12.007], [4.868, 2.918, 7.866], [9.285, 6.987, 6.178], [3.149, 9.836, 8.735], [6.792, 1.406, 11.388], [9.59, 3.572, 8.504], [6.321, 9.27, 5.244], [5.805, 0.225, 11.958], [9.541, 9.507, 8.086], [2.25, 9.433, 11.301], [3.066, 2.214, 5.944], [2.404, 6.383, 10.551], [0.346, 6.641, 5.786], [5.034, 4.35, 19.509], [8.538, 4.335, 19.563], [10.284, 0.516, 20.027], [3.267, 0.781, 22.151], [6.669, 8.553, 19.777], [8.517, 9.873, 21.672], [4.952, 9.683, 19.547], [6.766, 7.468, 23.685], [10.238, 1.763, 18.452], [5.061, 0.526, 18.015], [8.48, 8.013, 18.191], [6.791, 1.768, 18.484], [10.266, 6.029, 22.162], [3.263, 4.655, 23.636], [8.52, 3.364, 23.258], [8.834, 5.455, 17.864], [5.018, 8.616, 23.256], [4.892, 8.251, 17.978], [1.518, 7.145, 21.87], [5.015, 1.9, 21.865], [5.017, 7.147, 21.867], [3.265, 9.905, 23.619], [1.598, 8.245, 17.911], [8.506, 9.534, 19.556], [1.463, 0.526, 18.011], [1.609, 5.732, 18.043], [10.243, 3.208, 19.886], [10.338, 8.524, 19.727], [10.265, 7.467, 23.685], [3.267, 6.028, 22.162], [3.259, 0.517, 19.949], [1.501, 4.356, 19.54], [6.793, 3.223, 19.908], [3.244, 2.072, 16.131], [6.766, 6.031, 22.159], [3.293, 1.792, 18.039], [10.271, 2.215, 23.678], [9.894, 6.87, 16.14], [8.517, 8.619, 23.257], [4.874, 5.74, 18.025], [8.522, 4.623, 21.679], [1.521, 1.899, 21.86], [1.512, 9.871, 21.672], [10.264, 5.776, 19.958], [6.769, 9.911, 23.628], [3.257, 5.753, 20.053], [5.022, 9.872, 21.673], [10.272, 4.657, 23.636], [10.356, 7.053, 18.276], [3.267, 2.211, 23.685], [6.82, 5.766, 19.854], [4.213, 5.391, 12.278], [5.012, 4.621, 21.679], [5.016, 3.364, 23.26], [8.519, 0.414, 18.074], [6.767, 4.658, 23.63], [3.238, 7.047, 18.492], [6.586, 7.117, 18.295], [1.548, 9.672, 19.532], [3.28, 3.273, 19.521], [8.515, 7.148, 21.868], [10.269, 0.78, 22.152], [6.767, 2.218, 23.681], [1.517, 8.615, 23.256], [6.767, 0.782, 22.153], [3.269, 7.465, 23.688], [10.266, 9.909, 23.627], [8.518, 1.899, 21.865], [3.238, 8.478, 19.891], [1.308, 3.039, 17.934], [1.52, 3.364, 23.258], [1.517, 4.62, 21.677], [3.007, 1.803, 13.669], [5.63, 4.424, 15.638], [6.744, 0.521, 20.042], [5.265, 3.042, 17.908], [9.483, 10.459, 11.669], [8.491, 4.72, 15.207], [1.886, 4.15, 15.829], [0.438, 9.642, 15.704], [4.703, 9.62, 15.256], [8.487, 2.892, 18.025], [10.084, 6.38, 13.423], [9.497, 2.663, 15.221]]}, "run_times": ["melt and quench of 2 cells with the learned potential PET-MAD, 64 runs (156 atoms): 1,839 to 5,260 s each on 4 vCPUs (AMD EPYC, Intel Xeon).", "r²SCAN relaxation, 122 runs (156 atoms): 89 to 1,435 s each on 16 vCPUs (AMD EPYC, Intel Xeon).", "HSE06 single point, 4 runs (156 atoms): 441 to 870 s each on 16 vCPUs (AMD EPYC, Intel Xeon)."]}